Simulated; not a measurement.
{"formula": "Co2NiZnN", "space_group": "P4/mmm", "property": "magnetocrystalline anisotropy and orbital moments", "method": {"name": "r²SCAN with spin–orbit coupling, in the projected form, by second variation, summed by tetrahedra, without the spins' canting", "program": "dft", "known_error": "On 20 ferromagnetic metals in our tests, given their measured structures and orders, it had the measured easy direction for 16 and the anisotropy constant within a factor of two for 10, but another order can reverse its sign. r²SCAN has no unique form for spins that can tilt. On 60 random magnets with small cells, in the DFT code but with smearing, older PAW data and coarser k-meshes, the spin–orbit part in its multicollinear form, which we trust less, differed from the projected form's by a median of 21%, and had the other sign for 6."}, "notes": ["The anisotropy is for 0 K, and includes the dipolar energy. We haven't tested the orbital moments against measurements.", "The remaining notes are on the crystal's structure and ground state.", "r²SCAN can give a metal moments that are too large, or that the real one lacks, and can choose the wrong order.", "r²SCAN puts the magnetic metals Cr, Fe and Co too low in energy beside many of their compounds, so this crystal's energy above the hull may be too high."], "structure": {"cell": {"a": 3.729, "c": 3.741}, "sites": [["Co", "2e", 0, 0.5, 0.5], ["Ni", "1a", 0, 0, 0], ["Zn", "1c", 0.5, 0.5, 0], ["N", "1b", 0, 0, 0.5]], "relaxed_in": "r²SCAN", "starting_structure": "a calculated one from the Alexandria database"}, "values": {"anisotropy_constant_MJ_per_m3": -0.68, "anisotropy_energy_meV_per_magnetic_atom": -0.11, "easy_plane_at_right_angles_to": "c", "direction_is_clear_of_the_k_point_error": true, "field_that_turns_it_out_of_the_plane_T": 2.5, "spin_magnetisation_T": 0.69, "orbital_moments_μB": {"spins along c": {"Co": 0.023, "Ni": 0.014, "N": 0.005}, "spins along a": {"Co": 0.048, "Ni": -0.005, "N": 0.003}}}, "ground_state": {"method": "r²SCAN", "program": "dft", "energy_above_hull_meV_per_atom": 16, "magnetic_order": "ferromagnetic"}, "notes_on_the_results": {"notes": ["Spin–orbit coupling is added to the collinear state by second variation. In r²SCAN the spin moments within atomic spheres are Co 1.35, Ni 0.33, Zn −0.05, N 0.13 μB. The magnetic atoms are taken to be those of Co.", "The spins lie in the plane at right angles to c. Along c they cost 0.110 meV per magnetic atom more, so K = −0.68 MJ/m³, to within about 0.06 from the k-points and how they are summed.", "In meV per magnetic atom, the energy along a less that along c is made of −0.099 from spin–orbit coupling in second variation with smearing, +0.003 from removing the smearing and −0.014 from the dipolar fields between the atoms (without a sample's shape). Half the change in each element's spin–orbit energy is Co −0.091, Ni −0.007, Zn +0.000, N +0.002. That splits what two elements cause together equally between them, and would add up to the first part if second order were exact.", "Orbital moments are means over a site's atoms, projected on orthogonalised (Löwdin) atomic orbitals, in second variation, and positive where parallel to the atom's spin.", "As a magnet it has no easy axis, and so no magnetic hardness.", "The dipolar part is summed over the spin density of the run without spin–orbit coupling. It leaves out each atom's field on itself, taking an atom to be all the points that lie nearest to it. With touching spheres as the atoms, it would be −0.012 meV per magnetic atom, in place of −0.014.", "In its projected form, r²SCAN sees the spin density only along the direction that is being tested, so a tilt of the spins away from that direction has no exchange field. Symmetry lets the spins cant when they lie along some of these directions. The projected form leaves out the energy of that canting, which can exceed the whole anisotropy, and reverse its sign.", "The finest k-mesh has 5,488 points. The directions' energies are summed on it by tetrahedra, which have no smearing but converge more slowly with the k-mesh. The density, the spin and orbital moments and the elements' shares have a Gaussian smearing of 0.1 eV. The PAW data and the cutoff, of 561 eV, are the defaults of the DFT code."]}, "run_times": {"this_property": ["r²SCAN single point (5 atoms, 686 k-points, spin-polarised): 11 s on 4 vCPUs (Intel Xeon).", "NumPy and SciPy, dipolar sum over the spin density: 2 s on 4 vCPUs (Intel Xeon).", "r²SCAN single point with force-theorem magnetic anisotropy, continued from the converged state (5 atoms, 686 k-points, 5,488-point k-mesh for the non-self-consistent bands, spin-polarised): 73 s on 4 vCPUs (Intel Xeon).", "Together these used 5.7 vCPU-minutes."]}}